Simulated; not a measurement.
{"formula": "TaSeO5", "space_group": "P1", "property": "orbital make-up of the electronic states", "method": {"name": "r²SCAN, with Löwdin's projections of the states", "program": "our DFT code", "known_error": "In our tests on 61 crystals, our DFT code and VASP agreed within 0.05 eV on a centre and 1 point on a share nine times in ten, but another choice of orbitals often changes a share by 10 to 60% of itself, and typically moves a centre by 0.1 eV, or by 0.3 for an early metal's d and 0.7 for a metal's p."}, "notes": ["Our DFT code projects the states on free atoms' orbitals, made orthogonal by Löwdin's method, and our own script averages over energy, so counts and shares are approximate.", "A shell's centre is the mean energy of the middle 80% of its filled states, over all its element's atoms, and its marks are the means around their 10% and 90% points. Its count includes its share of the bonds, so a formally empty shell has one too.", "What a shell has below the lowest energy that is counted, as in the 2s bands of N, O and F, is left out, so its count can be short.", "Energies are from the valence-band top, and states are counted down to −12 eV. A shell may have gaps between its marks, so its centre is a mean and needn't be a level. Weight in a distant band can pull a mark far out, and the centre too.", "The shares of the highest filled and the lowest empty state are means over any states that are degenerate with them. Those within 0.3 eV can differ, since a flatter band nearby can outweigh that state.", "The rest of the states lies in shells that aren't named, such as most elements' outer s, or in no orbital, as between the atoms. Most metals' empty p shells aren't projected on, so their neighbours' counts and shares take in part of that weight.", "These states are calculated without spin–orbit coupling, which would split Se 4p and Ta 5d.", "The remaining notes are on the crystal's structure and ground state.", "In a wide-gap oxide of Ti, V, Nb, Ta, Mo or W, the gap in r²SCAN is typically 0 to 15% below the measured edge of absorption, by our tests."], "values": {"filled_shells": {"Ta 5d": {"electrons_per_atom": 2.4, "centre_eV": -3.27, "lower_mark_eV": -6.6, "upper_mark_eV": -1.1}, "Se 4p": {"electrons_per_atom": 1.7, "centre_eV": -5.49, "lower_mark_eV": -6.9, "upper_mark_eV": -1.8}, "O 2p": {"electrons_per_atom": 4.8, "centre_eV": -2.44, "lower_mark_eV": -6.1, "upper_mark_eV": -0.6}}, "shares_within_0.3_eV_of_the_valence_band_top_percent": {"O 2p": 91, "Ta 5d": 3, "Se 4p": 2, "the rest": 4}, "shares_within_0.3_eV_of_the_conduction_band_bottom_percent": {"Ta 5d": 55, "O 2p": 17, "Se 4p": 11, "the rest": 16}, "shares_of_the_highest_filled_state_percent": {"O 2p": 89, "Ta 5d": 3, "Se 4p": 3, "the rest": 5}, "shares_of_the_lowest_empty_state_percent": {"Ta 5d": 53, "O 2p": 16, "Se 4p": 14, "the rest": 18}}, "structure": {"cell": {"a": 5.283, "b": 6.853, "c": 7.199, "alpha": 104.32, "beta": 111.78, "gamma": 104.52}, "sites": [["Ta", "1a", 0, 0, 0], ["Ta", "1a", 0.4033, 0.5065, 0.5097], ["Se", "1a", 0.4036, 0.1203, 0.7352], ["Se", "1a", 0.5758, 0.8408, 0.2468], ["O", "1a", 0.1109, 0.5727, 0.5155], ["O", "1a", 0.2239, 0.1607, 0.8874], ["O", "1a", 0.229, 0.2152, 0.2868], ["O", "1a", 0.272, 0.833, 0.0527], ["O", "1a", 0.5104, 0.3721, 0.7348], ["O", "1a", 0.4649, 0.6073, 0.276], ["O", "1a", 0.7304, 0.053, 0.4652], ["O", "1a", 0.7217, 0.1501, 0.9455], ["O", "1a", 0.7427, 0.7656, 0.7288], ["O", "1a", 0.789, 0.8129, 0.1313]], "relaxed_in": "r²SCAN", "starting_structure": "a calculated one from the Alexandria database"}, "ground_state": {"method": "r²SCAN", "program": "our DFT code", "energy_above_hull_meV_per_atom": 88, "magnetic_order": "none"}, "run_times": {"this_property": ["Our DFT code, r²SCAN single point with density of states (14 atoms, 80 k-points, 972-point k-mesh for the density of states): 62 s on 16 vCPUs (AMD EPYC)."]}}